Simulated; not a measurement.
{"material": "amorphous Si₁₂Sb₁₀As₇Te₇₁", "family": "chalcogenide glasses", "design": {"Ge": 0, "As": 7, "Sb": 10, "Si": 12, "Ga": 0, "chalcogens": {"Te": 100}}, "nominal_atomic_percent": {"Si": 12, "Sb": 10, "As": 7, "Te": 71.0}, "method": "One small cell of this glass, which a learned potential quenched from the melt. r²SCAN-D3 in the DFT code relaxed the atoms without spin, in a cell whose volume the potential had set, and HSE06 was run on the result. A gap lies between a cell's highest filled and lowest empty levels at Γ. The gap without tail states leaves about four orbitals per hundred atoms out of each band. The formation energy is from the elements' crystals, with no correction. The quench is many orders of magnitude faster than any real melt's, and the glass has no hydrogen or pores, so a deposited film may be denser or lighter. This composition may crystallise or unmix when it is really melted. In tests r²SCAN-D3 lowered the potential's resting cells by 20 to 75 meV/atom, so the potential's structures are approximate. No glass with Sb and without Ge was compared with measurements. In such selenides this potential has given Sb four Se at 2.72 Å, where measured Ge–Ga–Sb–Se glasses have three at 2.58 Å, so this network may be its artefact.", "check_against_measurements": "None of these values has been checked against measurements.", "atoms_in_the_cell": {"As": 6, "Sb": 8, "Si": 9, "Te": 57}, "shows_crystalline_order": false, "formation_energy_ev_per_atom": 0.048, "r2scan_gap_ev": 0.206, "r2scan_gap_without_tail_states_ev": 1.02, "hse06_gap_ev": 0.291, "hse06_gap_without_tail_states_ev": 1.334, "relaxation": {"converged": true, "steps": 27, "energy_change_ev": -3.111, "largest_force_left_ev_per_angstrom": 0.047}, "structure_from_the_learned_potential": {"cubic_cell_side_angstrom": 14.128, "positions_angstrom": {"As": [[3.204, 8.716, 5.707], [2.401, 13.857, 13.591], [5.387, 8.137, 2.633], [10.511, 10.191, 0.121], [3.34, 5.356, 5.192], [8.566, 4.779, 5.533]], "Sb": [[4.905, 12.702, 8.274], [11.025, 12.03, 2.113], [11.556, 0.321, 11.05], [8.04, 7.169, 8.89], [1.084, 1.798, 3.483], [2.559, 12.354, 4.893], [8.235, 12.976, 13.437], [0.071, 11.19, 9.361]], "Si": [[1.105, 2.87, 12.344], [10.357, 6.316, 6.13], [11.593, 8.281, 0.954], [4.521, 5.96, 2.014], [8.333, 9.659, 0.955], [4.948, 8.551, 0.297], [8.669, 2.568, 11.133], [2.732, 13.755, 11.229], [12.163, 8.546, 3.227]], "Te": [[8.648, 0.079, 10.538], [9.09, 2.964, 7.399], [0.47, 9.214, 3.003], [8.471, 12.382, 6.118], [3.468, 0.373, 3.075], [1.287, 5.089, 11.13], [11.67, 2.946, 4.473], [0.076, 8.419, 9.997], [7.184, 3.592, 9.342], [0.758, 1.111, 10.501], [5.798, 8.908, 9.25], [7.959, 7.546, 2.32], [2.692, 11.334, 10.451], [11.752, 13.587, 8.224], [4.988, 0.445, 10.463], [10.146, 8.277, 11.008], [3.473, 2.993, 8.196], [9.386, 8.559, 6.802], [13.532, 7.581, 7.478], [8.207, 1.299, 3.308], [10.236, 0.162, 4.87], [10.312, 6.249, 0.209], [10.608, 0.163, 14.076], [13.309, 1.445, 7.163], [1.479, 4.144, 6.65], [9.958, 3.221, 2.318], [12.037, 6.208, 4.18], [10.92, 10.291, 4.48], [13.839, 13.844, 4.88], [7.761, 11.82, 2.125], [12.522, 5.958, 12.422], [13.369, 3.304, 14.022], [13.818, 7.965, 13.908], [11.079, 3.166, 10.797], [7.37, 11.264, 9.453], [3.183, 2.262, 13.654], [6.059, 4.0, 2.487], [7.872, 3.3, 13.417], [6.463, 0.117, 6.426], [4.914, 3.226, 4.906], [13.708, 0.831, 1.264], [11.72, 5.508, 8.106], [13.989, 11.841, 2.049], [4.937, 10.695, 5.563], [6.547, 6.067, 6.56], [4.395, 6.22, 13.636], [2.468, 13.907, 7.22], [4.5, 12.394, 0.025], [6.884, 9.358, 13.01], [10.442, 10.882, 10.344], [12.857, 11.588, 11.879], [2.942, 10.06, 0.108], [1.019, 10.155, 6.288], [2.198, 5.451, 2.841], [6.481, 0.953, 14.084], [3.483, 7.551, 8.045], [3.979, 4.688, 10.348]]}}, "structure_relaxed_by_dft": {"cubic_cell_side_angstrom": 14.128, "positions_angstrom": {"As": [[3.308, 8.908, 5.378], [2.537, 14.038, 13.77], [5.698, 8.183, 3.146], [10.527, 10.2, 0.097], [3.36, 5.17, 5.807], [8.727, 4.892, 5.243]], "Sb": [[4.765, 12.539, 8.442], [11.079, 12.045, 2.014], [11.246, 0.045, 10.954], [8.269, 7.152, 8.611], [0.955, 1.745, 3.364], [2.589, 12.314, 4.972], [8.17, 13.109, 13.44], [0.073, 11.091, 9.301]], "Si": [[0.967, 2.942, 12.292], [10.463, 6.453, 5.967], [11.613, 8.249, 0.877], [4.431, 6.268, 2.37], [8.434, 9.762, 1.117], [5.045, 8.962, 0.957], [8.636, 2.612, 10.876], [2.476, 13.752, 11.404], [12.372, 8.584, 3.062]], "Te": [[8.31, 0.102, 10.544], [9.366, 3.209, 7.185], [0.64, 9.22, 2.282], [8.354, 12.207, 6.865], [3.618, 0.652, 3.041], [1.212, 5.07, 10.963], [11.692, 2.702, 4.92], [14.076, 8.324, 9.84], [7.298, 3.817, 9.126], [0.383, 0.936, 10.728], [5.945, 8.697, 9.102], [8.271, 7.724, 2.671], [2.437, 11.263, 10.871], [11.28, 13.479, 7.617], [4.718, 0.497, 10.525], [9.761, 8.253, 11.301], [3.333, 2.573, 8.317], [9.628, 8.742, 6.666], [13.669, 7.341, 7.322], [8.134, 1.274, 3.449], [9.98, 13.852, 5.063], [10.207, 6.206, 0.268], [10.676, 0.193, 13.771], [13.417, 0.982, 6.89], [1.355, 3.825, 6.777], [10.366, 2.52, 2.478], [12.322, 6.323, 4.187], [11.38, 10.425, 4.368], [13.869, 13.531, 4.479], [7.917, 11.972, 2.206], [12.064, 5.877, 12.29], [13.178, 3.516, 13.834], [13.846, 7.726, 13.97], [11.087, 2.877, 10.458], [7.219, 11.071, 9.702], [3.164, 2.458, 13.449], [5.906, 4.214, 2.423], [8.038, 3.387, 13.214], [6.479, 0.121, 6.943], [4.764, 2.737, 4.43], [13.861, 0.945, 1.011], [11.645, 5.378, 7.93], [14.076, 11.937, 1.64], [5.054, 10.827, 5.764], [6.688, 6.098, 6.313], [3.687, 6.995, 0.07], [2.389, 13.855, 7.308], [4.764, 12.558, 13.468], [6.841, 9.281, 13.349], [10.462, 10.574, 10.147], [12.704, 11.264, 11.734], [3.89, 11.125, 1.594], [1.044, 10.143, 6.001], [2.236, 5.971, 3.56], [6.537, 1.218, 14.062], [3.364, 7.322, 7.452], [3.806, 4.764, 10.054]]}}, "run_times": ["a learned potential's quench at 0.5 K/ps in LAMMPS, 4 melts to a run, 4 runs (400 atoms): 3,727 to 5,617 s each on 4 vCPUs (AMD EPYC, Intel Xeon).", "a learned potential's quench of 6 small cells in LAMMPS (82 atoms): 229 s on 4 vCPUs (AMD EPYC).", "r²SCAN-D3 relaxation, 6 runs (80 to 83 atoms): 298 to 643 s each on 16 vCPUs (AMD EPYC, Intel Xeon).", "r²SCAN-D3 single point, 6 runs (80 to 83 atoms): 14 to 21 s each on 16 vCPUs (AMD EPYC, Intel Xeon).", "HSE06 single point, 6 runs (80 to 83 atoms): 29 to 51 s each on 16 vCPUs (AMD EPYC, Intel Xeon)."]}